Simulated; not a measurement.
{"formula": "Sr2GaSiP", "space_group": "P2_1/m", "property": "self-trapping of a carrier as a small polaron", "of": {"carrier": "electron"}, "method": {"name": "r²SCAN+rVV10 supercell at one k-point, searched from several distortions in PBEsol, with the carrier's self-interaction avoided by taking its energy from an orbital of the distorted, neutral cell and its forces from a run with a twentieth of it", "program": "VASP 6.6.1, with our DFT code for the permittivities", "known_error": "In 34 cases in oxides and halides, of which only three were free holes, it agreed with measurement on whether a carrier traps itself."}, "notes": ["A starting distortion around a single atom was calculated for Ga and Sr, and for no other element.", "Only a few of the crystal's bonds and sites were distorted, so a trap elsewhere isn't ruled out."], "caution": "The crystal's structure or ground state is in some doubt; see the notes after the results.", "values": {"trapping_energy_eV": 0.0}, "structure": {"cell": {"a": 7.446, "b": 4.199, "c": 9.317, "beta": 107.5}, "sites": [["Sr", "2e", 0.1842, 0.25, 0.4029], ["Sr", "2e", 0.231, 0.25, 0.964], ["Ga", "2e", 0.5024, 0.25, 0.7344], ["Si", "2e", 0.68, 0.25, 0.3004], ["P", "2e", 0.823, 0.25, 0.8232]], "relaxed_in": "r²SCAN+rVV10", "starting_structure": "a calculated one from the Alexandria database"}, "ground_state": {"method": "r²SCAN+rVV10", "program": "our DFT code", "energy_above_hull_meV_per_atom": 102, "magnetic_order": "none"}, "notes_on_the_results": {"notes": ["The supercell has 50 atoms, and its images lie 10.9 Å apart. In that cell, at one mean-value k-point, away from Γ, VASP relaxed four starting distortions with PBEsol, in which none bound the electron, and then the likeliest of them with r²SCAN+rVV10. In r²SCAN+rVV10, at that k-point, the undistorted cell's lowest empty orbital is 52% on Ga, 35% on Sr and 10% on P, counting only what lies within spheres about the atoms, which would miss much of it if it is s-like.", "No self-trapped electron was found. From the likeliest starting structure it spread too far to count as localised in both functionals, even when the forces that it exerts on the atoms were artificially increased. So the trapping energy is given as 0. A large polaron, wider than the cell, isn't ruled out.", "The remaining notes are on the crystal's structure and ground state.", "In r²SCAN+rVV10, a gap as narrow as this crystal's is often half the real one, or less."]}, "run_times": {"this_property": ["Our DFT code, r²SCAN single point, 2 runs (10 atoms): 6 s (36 k-points) and 14 s (144 k-points) on 4 vCPUs (AMD EPYC).", "Our DFT code, r²SCAN single point with band energies (10 atoms, 90 k-points, bands at 157 k-points): 9 s on 16 vCPUs (AMD EPYC).", "Our DFT code, r²SCAN single point with band energies (10 atoms, 90 k-points, bands at 35 k-points): 15 s on 4 vCPUs (AMD EPYC).", "Our DFT code, r²SCAN DFPT Γ-point phonons, permittivity and Born charges with their ground state (10 atoms, 144 k-points, further k-points of its own for the field's response): 3.4 min on 16 vCPUs (AMD EPYC)."]}}